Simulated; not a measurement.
{"material": "ZrO2 with Er on 6.25% of the cation sites and compensating vacancies on 1.56% of the O sites, stress-free", "series": ["ZrO2 with 2 X on cation sites and 1 anion vacancy, in a cell of 32 formula units, stress-free: the element X changes", "Fluorite oxides with 2 Er on cation sites and 1 anion vacancy, in a cell of 32 formula units, stress-free: the host changes", "ZrO2 with 2n Er on cation sites and n anion vacancies, in a cell of 32 formula units, stress-free: the number n changes"], "method": "Plane-wave PAW DFT in our DFT code, with static nuclei, in a neutral periodic cell of 32 formula units, Zr30Er2O63. Structures were searched with the learned potential PET-MAD, which also proposed the steps, and relaxed on r²SCAN+rVV10's forces at the k-point (¼, ¼, ¼). Values in r²SCAN, PBEsol and LDA are each relaxed again in that functional, on its own lattice, and HSE06's are single points on the r²SCAN+rVV10 structures. Energies, gaps and charges are taken on four k-points that include Γ, after a search for lower electronic states, which also tries spin in the main method, and in the others if the gap is narrow. A gap is between the last filled and the first empty level there, a defect's included. The smooth cutoff is centred at 570 eV, or 510 eV in HSE06. The cell's edges are free and its angles held, but for the monoclinic phase's own. The polar phase's long axis is a, its polar and spacer layers alternate along b, and its polar axis is c. Space groups are those of the pure oxides. Each phase was tested for a plateau by relaxing its atoms further, towards 0.001 eV/Å, and then its cell if they moved, and any fall of over 0.5 meV per formula unit was kept. The cations are in one fixed quasi-random arrangement. The 4f shell of Er is held in the core. Coordinations are Hoppe's effective ones, with their weighted bond lengths. PET-MAD tried each compensating vacancy or guest anion on each site in turn, separately in each stress-free phase. The search for the tetragonal phase leans against forms in which Hf and Zr lose their eighth bond, and of two searches for a sevenfold phase, one that keeps it whole is preferred to one that half collapses. Two cells' levels are lined up by the mean electrostatic potential at their O atoms. There is no vibrational, surface or interface energy.", "known_errors": ["The checks against measurements give mean differences, for r²SCAN+rVV10 unless another method is named. Our marks were set beforehand. A value's is in brackets, and changes between compositions or stresses have to be within 50% of their size, with 80% going the right way.", "The polar phase's lattice constants, against measured ones of HfO2 with Ce, Y or Zr and of ZrO2: 0.6% off on 16 values (mark 1%). This met our marks.", "The HSE06 gap, against a film of Hf0.5Zr0.5O2: 6% too high on 1 value (mark 10%). This met our marks.", "The tetragonal phase's energy over the monoclinic's at 0 K, against the heats of that change in hot HfO2 and ZrO2: 28% too high on 2 values (mark 30%); the change is 98% off. This missed our marks.", "Whether the dopants with which one lab found a high remanent polarisation (Y, La, Sr, Ba, Nd, Sm and Er) favour polar over monoclinic HfO2, at 6.25%, more than those with a low one (Al, Ga, In, Mg, Co and Ni): 42 of 42 pairs go the right way. This met our marks. The order within either group wasn't tested.", "Which way HfO2's phases move with more Y, Sr, Ba, Mg or Ce, against experiment: 5 of 6 go the right way. This met our marks. The wrong one is Mg's.", "Other dopants weren't checked, nor the effects of vacancies or strain.", "VASP's r²SCAN+rVV10 differs by 6% on 23 energies (of 36 meV per formula unit on average).", "In undoped crystals, on 33 energies (of 47 meV per formula unit on average), the differences from the RPA are 6% for r²SCAN+rVV10, 33% for r²SCAN, 13% for PBEsol, 35% for LDA and 50% for HSE06.", "A doped cell's stress-free phases are searched twice, the second time harder. So a lower form may remain.", "Another quasi-random arrangement of the dopants changed 84 energies between phases by 24% on average, and 28 meV per formula unit at most."], "energy_over_the_polar_phase_meV_per_formula_unit": {"monoclinic (P2₁/c)": {"r²SCAN+rVV10": -26.7, "r²SCAN": -43.5, "PBEsol": -44.8, "LDA": -30.5, "HSE06": -57.5, "methods_agree_on_the_sign": "yes"}, "antipolar orthorhombic (Pbca)": {"r²SCAN+rVV10": -9.2, "r²SCAN": -5.7, "PBEsol": -6.9, "LDA": -8.7, "HSE06": -3.0, "methods_agree_on_the_sign": "yes"}, "tetragonal (P4₂/nmc)": {"r²SCAN+rVV10": -2.3, "r²SCAN": 4.5, "PBEsol": -1.6, "LDA": -21.8, "HSE06": 4.9, "methods_agree_on_the_sign": "no"}}, "lowest_of_these": {"r²SCAN+rVV10": "monoclinic", "r²SCAN": "monoclinic", "PBEsol": "monoclinic", "LDA": "monoclinic", "HSE06": "monoclinic"}, "r²SCAN+rVV10_over_the_polar_phase_in_two_other_quasi_random_arrangements_searched_once_meV_per_formula_unit": [{"monoclinic": -29.4, "antipolar": -11.4, "tetragonal": -5.5}, {"monoclinic": -27.0, "antipolar": -9.8, "tetragonal": -3.9}], "changes": {"from": "ZrO2, stress-free", "the monoclinic (P2₁/c) phase's energy over the polar phase's, in meV per formula unit": {"r²SCAN+rVV10": 7.5, "r²SCAN": 6.9, "PBEsol": 7.9, "LDA": 9.0, "HSE06": 5.2, "methods_agree_on_the_sign": "yes"}, "the antipolar orthorhombic (Pbca) phase's energy over the polar phase's, in meV per formula unit": {"r²SCAN+rVV10": 4.6, "r²SCAN": 4.3, "PBEsol": 4.3, "LDA": 4.5, "HSE06": 4.4, "methods_agree_on_the_sign": "yes"}, "the tetragonal (P4₂/nmc) phase's energy over the polar phase's, in meV per formula unit": {"r²SCAN+rVV10": -29.1, "r²SCAN": -25.9, "PBEsol": -27.6, "LDA": -31.9, "HSE06": -26.8, "methods_agree_on_the_sign": "yes"}, "the polar phase's gap, in eV": {"r²SCAN+rVV10": -0.68, "r²SCAN": -0.6, "PBEsol": -0.54, "LDA": -0.59, "HSE06": -0.69, "methods_agree_on_the_sign": "yes"}, "the polar phase's last filled and first empty levels, in eV": {"HSE06": [0.01, -0.68]}}, "phases": {"polar orthorhombic (Pca2₁)": {"search": "PET-MAD relaxed 91 starts, of which 91 kept this phase, and r²SCAN+rVV10 refined 18.", "r²SCAN+rVV10": {"a_b_c_A": [5.279, 5.075, 5.109], "volume_per_cation_site_A3": 34.22, "by_element": {"Er": {"coordination": 6.4, "bond_A": 2.251, "bader_charge_e": 2.2}, "Zr": {"coordination": 6.6, "bond_A": 2.144, "bader_charge_e": 2.69}, "O": {"coordination": 3.4, "bond_A": 2.147, "bader_charge_e": -1.35}}, "mean_anion_shifts_from_fluorite_A": {"tetragonal_along_a": 0.345, "polar_along_c": 0.27, "antipolar_along_c": 0.263}, "rms_shift_from_the_pure_phase_A": 0.09}, "r²SCAN": {"a_b_c_A": [5.294, 5.086, 5.124]}, "PBEsol": {"a_b_c_A": [5.265, 5.064, 5.097]}, "LDA": {"a_b_c_A": [5.219, 5.03, 5.058]}, "gap_eV": {"r²SCAN+rVV10": 3.72, "r²SCAN": 3.8, "PBEsol": 3.33, "LDA": 3.31, "HSE06": 4.83}, "lowest_sites_found": [{"what": "anion vacancy", "bonded_sites": ["Er", "Zr", "Zr"], "nearest_dopant_A": 2.0}]}, "monoclinic (P2₁/c)": {"search": "PET-MAD relaxed 91 starts, of which 91 kept this phase, and r²SCAN+rVV10 refined 14.", "r²SCAN+rVV10": {"a_b_c_A": [5.325, 5.166, 5.226], "angles_deg": [90.0, 90.0, 99.2], "volume_per_cation_site_A3": 35.48, "by_element": {"Er": {"coordination": 6.8, "bond_A": 2.263, "bader_charge_e": 2.21}, "Zr": {"coordination": 6.6, "bond_A": 2.138, "bader_charge_e": 2.68}, "O": {"coordination": 3.4, "bond_A": 2.144, "bader_charge_e": -1.35}}}, "r²SCAN": {"a_b_c_A": [5.352, 5.185, 5.227], "angles_deg": [90.0, 90.0, 99.4]}, "PBEsol": {"a_b_c_A": [5.318, 5.16, 5.213], "angles_deg": [90.0, 90.0, 99.6]}, "LDA": {"a_b_c_A": [5.266, 5.118, 5.181], "angles_deg": [90.0, 90.0, 99.5]}, "gap_eV": {"r²SCAN+rVV10": 3.99, "r²SCAN": 4.04, "PBEsol": 3.57, "LDA": 3.52, "HSE06": 5.09}, "last_filled_and_first_empty_levels'_shifts_from_the_polar_phase_eV": {"HSE06": [0.02, 0.28]}, "lowest_sites_found": [{"what": "anion vacancy", "bonded_sites": ["Zr", "Zr", "Zr"], "nearest_dopant_A": 3.6}]}, "antipolar orthorhombic (Pbca)": {"search": "PET-MAD relaxed 91 starts, of which 91 kept this phase, and r²SCAN+rVV10 refined 11.", "r²SCAN+rVV10": {"a_b_c_A": [5.27, 5.047, 5.111], "volume_per_cation_site_A3": 33.99, "by_element": {"Er": {"coordination": 6.4, "bond_A": 2.249, "bader_charge_e": 2.2}, "Zr": {"coordination": 6.7, "bond_A": 2.147, "bader_charge_e": 2.69}, "O": {"coordination": 3.4, "bond_A": 2.15, "bader_charge_e": -1.35}}}, "r²SCAN": {"a_b_c_A": [5.28, 5.061, 5.125]}, "PBEsol": {"a_b_c_A": [5.258, 5.037, 5.099]}, "LDA": {"a_b_c_A": [5.219, 5.001, 5.057]}, "gap_eV": {"r²SCAN+rVV10": 3.81, "r²SCAN": 3.89, "PBEsol": 3.41, "LDA": 3.38, "HSE06": 4.92}, "last_filled_and_first_empty_levels'_shifts_from_the_polar_phase_eV": {"HSE06": [-0.1, -0.02]}, "lowest_sites_found": [{"what": "anion vacancy", "bonded_sites": ["Er", "Zr", "Zr"], "nearest_dopant_A": 2.0}]}, "tetragonal (P4₂/nmc)": {"search": "PET-MAD relaxed 91 starts, of which 91 kept this phase, and r²SCAN+rVV10 refined 12.", "r²SCAN+rVV10": {"a_b_c_A": [5.18, 5.096, 5.101], "volume_per_cation_site_A3": 33.66, "by_element": {"Er": {"coordination": 7.7, "bond_A": 2.308, "bader_charge_e": 2.23}, "Zr": {"coordination": 6.8, "bond_A": 2.159, "bader_charge_e": 2.69}, "O": {"coordination": 3.4, "bond_A": 2.166, "bader_charge_e": -1.35}}, "rms_shift_from_the_pure_phase_A": 0.12, "share_of_Hf_and_Zr_with_eight_bonds_of_those_that_vacancies_allow": 0.99}, "r²SCAN": {"a_b_c_A": [5.205, 5.107, 5.113]}, "PBEsol": {"a_b_c_A": [5.159, 5.083, 5.089]}, "LDA": {"a_b_c_A": [5.095, 5.044, 5.051]}, "gap_eV": {"r²SCAN+rVV10": 4.51, "r²SCAN": 4.54, "PBEsol": 3.93, "LDA": 3.88, "HSE06": 5.63}, "last_filled_and_first_empty_levels'_shifts_from_the_polar_phase_eV": {"HSE06": [-0.12, 0.68]}, "lowest_sites_found": [{"what": "anion vacancy", "bonded_sites": ["Zr", "Zr", "Zr", "Zr"], "nearest_dopant_A": 4.0}]}, "non-polar orthorhombic (Pbcn)": {"search": "PET-MAD relaxed 163 starts, of which 24 kept this phase, and r²SCAN+rVV10 refined 4.", "not_found": "In r²SCAN+rVV10 it relaxed to a structure nearer to the tetragonal phase. It ended 0.10 Å rms from the pure tetragonal phase, with 0 atoms over 0.7 Å from its sites, and 6% of the way to the monoclinic phase. That end lies at +7.6 meV per formula unit from the polar phase."}}, "r²SCAN+rVV10_structure_of_the_polar_phase": {"cell_A": [[10.558, 0.0, 0.0], [0.0, 10.15, 0.0], [0.0, 0.0, 10.219]], "fractional_positions": {"Er": "0.0125 0.0053 0.0025; 0.2335 0.5155 0.2585", "Zr": "0.0150 0.0089 0.4981; 0.9835 0.2439 0.2496; 0.9824 0.2418 0.7502; 0.0158 0.5085 0.0003; 0.0142 0.5087 0.5027; 0.9848 0.7422 0.2492; 0.9836 0.7403 0.7504; 0.2351 0.0121 0.2527; 0.2325 0.0053 0.7458; 0.2588 0.2321 0.9826; 0.2637 0.2409 0.5017; 0.2343 0.5084 0.7495; 0.2646 0.7420 0.9985; 0.2651 0.7450 0.5026; 0.5152 0.0079 0.0030; 0.5161 0.0055 0.5033; 0.5023 0.2371 0.2594; 0.4864 0.2417 0.7514; 0.5135 0.5097 0.9963; 0.5124 0.5119 0.4962; 0.4846 0.7439 0.2486; 0.4850 0.7414 0.7503; 0.7402 0.0067 0.2499; 0.7348 0.0078 0.7520; 0.7649 0.2429 0.0002; 0.7669 0.2420 0.5018; 0.7330 0.5112 0.2489; 0.7329 0.5084 0.7477; 0.7667 0.7389 0.9961; 0.7657 0.7425 0.5001", "O": "0.1426 0.1502 0.1270; 0.1160 0.1475 0.3750; 0.1327 0.1431 0.6229; 0.1202 0.1468 0.8677; 0.0719 0.4033 0.1745; 0.1760 0.4071 0.4424; 0.0643 0.4110 0.6855; 0.1866 0.4102 0.9348; 0.1282 0.6537 0.1229; 0.1139 0.6475 0.3791; 0.1352 0.6432 0.6263; 0.1154 0.6394 0.8739; 0.0699 0.9128 0.1968; 0.1874 0.9158 0.4351; 0.0662 0.9075 0.6769; 0.1873 0.9040 0.9206; 0.3855 0.1399 0.1264; 0.3705 0.1101 0.3759; 0.3859 0.1085 0.6252; 0.3665 0.1000 0.8737; 0.4155 0.3556 0.4027; 0.3167 0.3391 0.6795; 0.4271 0.3421 0.9290; 0.3855 0.6085 0.1241; 0.3703 0.6192 0.3810; 0.3837 0.6052 0.6268; 0.3654 0.6076 0.8743; 0.3217 0.8514 0.1724; 0.4331 0.8464 0.4268; 0.3202 0.8410 0.6778; 0.4373 0.8397 0.9299; 0.6391 0.1421 0.1287; 0.6201 0.1404 0.3809; 0.6360 0.1437 0.6291; 0.6119 0.1429 0.8794; 0.5547 0.4075 0.1729; 0.6721 0.4018 0.4207; 0.5649 0.4064 0.6717; 0.6785 0.4068 0.9240; 0.6333 0.6433 0.1246; 0.6153 0.6439 0.3743; 0.6325 0.6423 0.6230; 0.6167 0.6434 0.8731; 0.5668 0.9141 0.1824; 0.6841 0.9081 0.4290; 0.5671 0.9084 0.6796; 0.6819 0.9106 0.9320; 0.8813 0.1139 0.1313; 0.8664 0.1067 0.3783; 0.8847 0.1063 0.6256; 0.8598 0.1119 0.8729; 0.8140 0.3463 0.1780; 0.9282 0.3439 0.4276; 0.8168 0.3428 0.6762; 0.9337 0.3394 0.9307; 0.8825 0.6056 0.1246; 0.8633 0.6061 0.3744; 0.8827 0.6070 0.6252; 0.8642 0.5986 0.8738; 0.8198 0.8427 0.1741; 0.9325 0.8406 0.4303; 0.8151 0.8406 0.6790; 0.9284 0.8295 0.9234"}}, "run_times": ["one phase's search with PET-MAD, and its r²SCAN+rVV10 relaxations in our DFT code, 20 runs (95 atoms): 267 to 1,878 s each on 8 vCPUs (AMD EPYC).", "tighter r²SCAN+rVV10 relaxations of the phases in our DFT code, 12 runs (95 atoms): 47 to 155 s each on 8 vCPUs (AMD EPYC, Intel Xeon).", "r²SCAN+rVV10 single points in our DFT code, with a search for lower electronic states and Bader charges (95 atoms): 855 s on 16 vCPUs (AMD EPYC).", "the phases, bands and saddle relaxed again in r²SCAN, in our DFT code, with steps from PET-MAD (95 atoms): 1,891 s on 8 vCPUs (AMD EPYC).", "tighter r²SCAN relaxations of the phases in our DFT code (95 atoms): 296 s on 8 vCPUs (AMD EPYC).", "r²SCAN single points in our DFT code, with a search for lower electronic states (95 atoms): 220 s on 16 vCPUs (AMD EPYC).", "the phases, bands and saddle relaxed again in PBEsol, in our DFT code, with steps from PET-MAD (95 atoms): 731 s on 8 vCPUs (AMD EPYC).", "tighter PBEsol relaxations of the phases in our DFT code (95 atoms): 297 s on 8 vCPUs (Intel Xeon).", "PBEsol single points in our DFT code, with a search for lower electronic states (95 atoms): 186 s on 16 vCPUs (AMD EPYC).", "the phases, bands and saddle relaxed again in LDA, in our DFT code, with steps from PET-MAD (95 atoms): 1,330 s on 8 vCPUs (AMD EPYC).", "tighter LDA relaxations of the phases in our DFT code (95 atoms): 684 s on 8 vCPUs (Intel Xeon).", "LDA single points in our DFT code, with a search for lower electronic states (95 atoms): 149 s on 16 vCPUs (AMD EPYC).", "HSE06 single points in our DFT code, with a search for lower electronic states (95 atoms): 53 s on one H200.", "r²SCAN+rVV10 single points in our DFT code, with a search for lower electronic states, 2 runs (95 atoms): 78 to 79 s each on 16 vCPUs (AMD EPYC)."]}